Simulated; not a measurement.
{"formula": "La2Pd4AgGa3", "space_group": "P-4m2", "property": "relaxed structure and formation energy", "method": {"name": "r²SCAN", "program": "dft", "known_error": "On alloys and other crystals with few anions or none in our tests, it missed measured formation enthalpies by 0.05 eV per atom and volumes by 1.5% on average. Its competing phases and elements may have used any of our builds. Put on one zero, their energies agreed within 0.13 meV per atom in nine of ten, but about one magnetic run in fifty ended in another state."}, "notes": ["A learned potential took the relaxation's first steps, and DFT finished it. No distortion of lower symmetry was looked for, except any that an order of spins or orbitals brings, so the crystal may be unstable against one.", "The hull is built from a list of measured and predicted phases of these elements, in the same method. Most of those were relaxed by a learned potential and then loosely by DFT, which in a few left the potential's cell as it was.", "In our tests the cohesive energies of 22 transition metals missed by 0.4 eV per atom on average, and a compound carries its elements' errors in proportion.", "The states at the Fermi level are averaged over about 0.1 eV.", "A label such as Pd1 counts that element's sites, in the structure's order.", "The formation energy is relative to double hcp La, fcc Pd (ferromagnetic in r²SCAN, unlike the real metal; the moments lower that metal by about 10 meV per Pd atom), fcc Ag and α-Ga.", "Our list of phases has no other structure of this formula, so none was compared."], "structure": {"cell": {"a": 4.292, "c": 10.811}, "sites": [["La", "2g", 0, 0.5, 0.2499], ["Pd", "1a", 0, 0, 0], ["Pd", "1b", 0.5, 0.5, 0], ["Pd", "2g", 0, 0.5, 0.6481], ["Ag", "1c", 0.5, 0.5, 0.5], ["Ga", "1d", 0, 0, 0.5], ["Ga", "2g", 0, 0.5, 0.8789]], "relaxed_in": "r²SCAN", "before_relaxation": {"source": "a calculated one from the Alexandria database", "space_group": "P-4m2", "cell": {"a": 4.331, "c": 10.836}, "sites": [["La", "2g", 0, 0.5, 0.2491], ["Pd", "1a", 0, 0, 0], ["Pd", "1b", 0.5, 0.5, 0], ["Pd", "2g", 0, 0.5, 0.6491], ["Ag", "1c", 0.5, 0.5, 0.5], ["Ga", "1d", 0, 0, 0.5], ["Ga", "2g", 0, 0.5, 0.8788]]}}, "values": {"formation_energy_eV_per_atom": -0.763, "energy_above_hull_meV_per_atom": 32, "cohesive_energy_eV_per_atom": 4.33, "band_gap_eV": 0.0, "states_at_fermi_level_per_eV_per_atom": 0.56, "unenhanced_sommerfeld_coefficient_mJ_per_K2_per_mol_of_atoms": 1.31, "density_g_per_cm3": 8.51, "volume_Å3_per_atom": 19.91, "magnetic_order": "none", "dimensions_of_bonding": 3, "is_polar": false, "nearest_neighbours_Å": {"Pd–Ga": 2.49, "Pd–Ag": 2.68, "La–Pd": 3.23}, "neighbours": {"La": "8 Pd (4 at 3.23 and 4 at 3.45 Å), 6 Ga (4 at 3.34 and 2 at 3.45 Å) and 2 Ag at 3.45 Å", "Pd1 and Pd2": "4 Ga at 2.51 Å, 4 Pd at 3.03 Å and 4 La at 3.45 Å [distorted cuboctahedron]", "Pd3": "3 Ga (1 at 2.49 and 2 at 2.68 Å), 2 Ag at 2.68 Å and 4 La at 3.23 Å", "Ag": "4 Pd at 2.68 Å, 4 Ga at 3.03 Å and 4 La at 3.45 Å [distorted cuboctahedron]", "Ga1": "4 Pd at 2.68 Å, 4 Ag at 3.03 Å and 4 La at 3.45 Å [distorted cuboctahedron]", "Ga2": "5 Pd (1 at 2.49 and 4 at 2.51 Å) and 4 La at 3.34 Å"}, "lowest_mixture_of_other_formulas": [{"formula": "LaPd2Ga2", "space_group": "P4/nmm", "share_of_atoms": 0.5, "formation_energy_eV_per_atom": -0.87, "structure_is_from": "the Materials Project"}, {"formula": "LaPd2Ga", "space_group": "Pnma", "share_of_atoms": 0.4, "formation_energy_eV_per_atom": -0.898, "structure_is_from": "the Materials Project"}, {"formula": "Ag", "share_of_atoms": 0.1}], "energy_above_that_mixture_meV_per_atom": 32}, "notes_on_the_results": {"notes": ["No lower state came from starting with parallel or opposed spins."]}, "run_times": {"relaxation_and_ground_state": ["The learned potential PET-MAD, first guess at the structure, which DFT may not use (10 atoms): 13 s on 4 vCPUs (AMD EPYC).", "r²SCAN single point, 8 runs (10 atoms): from 13 s (192 k-points, light settings) to 30 s (192 k-points, spin-polarised, light settings) on 4 vCPUs (AMD EPYC), summing to 2.9 min.", "r²SCAN single point, 4 runs (20 atoms, spin-polarised, light settings): from 16 s (98 k-points) to 27 s (96 k-points) on 16 vCPUs (AMD EPYC), summing to 82 s.", "r²SCAN relaxation (10 atoms, 196 k-points, 9 steps): 18 s on 16 vCPUs (AMD EPYC).", "r²SCAN single point with band energies (10 atoms, 256 k-points, bands at 121 k-points): 16 s on 16 vCPUs (AMD EPYC).", "Together these used 43 vCPU-minutes."]}}